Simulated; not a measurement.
{"formula": "C11H18O3S2", "space_group": "C2", "property": "Bader charges", "method": {"name": "r²SCAN+rVV10, with Bader's analysis of the density", "program": "our DFT code", "known_error": "In our tests on over 100 crystals, our DFT code's and VASP's mean charges of an element differed by 0.01 e in the median, and by about 0.3 e at most, in perchlorates, where our DFT code's match a calculation with all the electrons."}, "notes": ["Sites are numbered by element in the order of the structure's list, and are given only where an element's atoms differ by 0.05 e or more.", "A Bader charge is not an oxidation state: in a salt it's usually smaller, and in an alloy it also counts how the atoms share the space.", "Our own script averages the atoms' charges, and gives any maximum of the density on a bond between two like atoms of a non-metal or metalloid to those atoms.", "The remaining notes are on the crystal's structure and ground state.", "In a crystal of molecules, the gap in r²SCAN+rVV10 was typically 35 to 45% narrower than by G₀W₀ in our tests."], "values": {"mean_charges_e": {"C": 0.25, "H": 0.04, "O": -1.15, "S": -0.02}, "charges_of_unlike_sites_e": {"C1": -0.09, "C2": 0.46, "C3": 1.08, "C4": 0.04, "C5": 1.0, "C6": -0.14, "C7": -0.1, "C8": 0.01, "C9": 0.48, "C10": -0.04, "C11": 0.02, "H1": 0.02, "H2": 0.05, "H3": 0.04, "H4": 0.03, "H5": 0.05, "H6": 0.06, "H7": 0.09, "H8": 0.01, "H9": 0.02, "H10": 0.04, "H11": 0.04, "H12": 0.03, "H13": 0.02, "H14": 0.04, "H15": 0.05, "H16": 0.09, "H17": 0.03, "H18": 0.05, "O1": -1.15, "O2": -1.19, "O3": -1.09}, "mean_basin_volumes_Å3": {"C": 7.7, "H": 6.5, "O": 14.9, "S": 26.1}}, "structure": {"cell": {"a": 13.811, "b": 7.837, "c": 11.33, "beta": 102.34}, "sites": [["C", "4c", 0.0166, 0, 0.3243], ["C", "4c", 0.0348, 0.4856, 0.6509], ["C", "4c", 0.0827, 0.5934, 0.2454], ["C", "4c", 0.1075, 0.0552, 0.4172], ["C", "4c", 0.1165, 0.3505, 0.0606], ["C", "4c", 0.1342, 0.7607, 0.2245], ["C", "4c", 0.1767, 0.9078, 0.4625], ["C", "4c", 0.1788, 0.7334, 0.1129], ["C", "4c", 0.1958, 0.42, 0.1635], ["C", "4c", 0.2313, 0.774, 0.7975], ["C", "4c", 0.2467, 0.5782, 0.128], ["H", "4c", 0.0031, 0.3606, 0.6226], ["H", "4c", 0.0233, 0.8993, 0.6394], ["H", "4c", 0.0339, 0.1073, 0.7022], ["H", "4c", 0.0243, 0.5679, 0.1638], ["H", "4c", 0.0756, 0.5319, 0.585], ["H", "4c", 0.085, 0.4751, 0.7393], ["H", "4c", 0.0623, 0.2663, 0.0911], ["H", "4c", 0.083, 0.1092, 0.4953], ["H", "4c", 0.1172, 0.7162, 0.0346], ["H", "4c", 0.1379, 0.8062, 0.4995], ["H", "4c", 0.1469, 0.1565, 0.3807], ["H", "4c", 0.1807, 0.8107, 0.7137], ["H", "4c", 0.1866, 0.1024, 0.8026], ["H", "4c", 0.1881, 0.7504, 0.8659], ["H", "4c", 0.2192, 0.8477, 0.0969], ["H", "4c", 0.2388, 0.951, 0.533], ["H", "4c", 0.2295, 0.0528, 0.9563], ["H", "4c", 0.2307, 0.1568, 0.2185], ["O", "4c", 0.0417, 0.6071, 0.3457], ["O", "4c", 0.1133, 0.3774, 0.9546], ["O", "4c", 0.1505, 0.4534, 0.2642], ["S", "4c", 0.0426, 0.9299, 0.1816], ["S", "4c", 0.2362, 0.8175, 0.3487]], "relaxed_in": "r²SCAN+rVV10", "starting_structure": "a measured one from the Crystallography Open Database"}, "ground_state": {"method": "r²SCAN+rVV10", "program": "our DFT code", "energy_above_hull_meV_per_atom": 164, "magnetic_order": "none"}, "run_times": {"this_property": ["Our DFT code, r²SCAN+rVV10 single point with Bader charges (68 atoms, 72 k-points): 40 s on 16 vCPUs (AMD EPYC)."]}}